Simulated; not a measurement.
{"formula": "AgNO2", "space_group": "C2", "property": "Bader charges", "method": {"name": "r²SCAN+rVV10, with Bader's analysis of the density", "program": "our DFT code", "known_error": "In our tests on over 100 crystals, our DFT code's and VASP's mean charges of an element differed by 0.01 e in the median, and by about 0.3 e at most, in perchlorates, where our DFT code's match a calculation with all the electrons."}, "notes": ["A Bader charge is not an oxidation state: in a salt it's usually smaller, and in an alloy it also counts how the atoms share the space.", "Our own script averages the atoms' charges, and gives any maximum of the density on a bond between two like atoms of a non-metal or metalloid to those atoms.", "The remaining notes are on the crystal's structure and ground state.", "r²SCAN+rVV10 puts Cu's and Ag's filled d levels too high, so such a compound's gap is typically 0.8 to 1.5 eV too narrow, and can close."], "structure": {"cell": {"a": 6.805, "b": 5.087, "c": 3.124, "beta": 109.82}, "sites": [["Ag", "2a", 0, 0.0443, 0], ["N", "2a", 0, 0.6039, 0], ["O", "4c", 0.1583, 0.4714, 0.2092]], "relaxed_in": "r²SCAN+rVV10", "starting_structure": "a calculated one from the Materials Project"}, "values": {"mean_charges_e": {"Ag": 0.71, "N": 0.48, "O": -0.59}, "mean_basin_volumes_Å3": {"Ag": 18.2, "N": 8.4, "O": 12.1}}, "ground_state": {"method": "r²SCAN+rVV10", "program": "our DFT code", "energy_above_hull_meV_per_atom": 102, "magnetic_order": "none"}, "repeats": [{"of": "Bader's analysis", "report": ["The program critic2 divided VASP's r²SCAN+rVV10 density of our DFT code's structure among the atoms by Bader's method.", "Bader charges, in e, as each element's mean: Ag +0.70, N +0.55 and O −0.63."]}], "notes_on_the_results": {"notes": ["The remaining notes are on the crystal's structure and ground state.", "The crystal's relaxation began in space group C2 with 8 atoms in the primitive cell, and ended within 0.03 Å of a smaller cell in that group."]}, "run_times": {"this_property": ["Our DFT code, r²SCAN+rVV10 single point with Bader charges (4 atoms, 768 k-points): 11 s on 4 vCPUs (AMD EPYC)."]}}